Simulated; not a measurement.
{"formula": "Ag2PtCl6", "space_group": "R-3", "property": "effective masses", "method": {"name": "r²SCAN+rVV10 without spin–orbit coupling or phonons, as the bare bands' conductivity masses, averaged over each edge's carriers at 300 K", "program": "The DFT code and BoltzTraP2 26.3.1"}, "notes": ["A carrier's mass is the harmonic mean over directions.", "The distance to the next band is the least at one k-point, among the states within 0.1 eV of the edge.", "Spin–orbit coupling splits a degenerate valence top, and can make the holes' density-of-states mass lighter.", "Coordinates of k are in the reciprocal axes of the conventional cell.", "The remaining notes are on the crystal's structure and ground state.", "r²SCAN+rVV10 puts Cu's and Ag's filled d levels too high, so such a compound's gap is typically 1 to 2 eV too narrow, and can close."], "caution": "Some of these results are doubtful; see the notes after them.", "values": {"electron_mass_mₑ": 2.1, "electron_masses_by_direction_mₑ": {"in the ab plane": 2.6, "along c": 1.5}, "electron_density_of_states_mass_mₑ": 5.5, "effective_density_of_conduction_states_at_300_K_per_cm3": 3.2e+20, "conduction_bottom_at": "zone-boundary point k = (0, 0.5, 1)", "distance_to_the_next_conduction_band_eV": 0.21, "hole_mass_mₑ": 4.1, "hole_masses_by_direction_mₑ": {"in the ab plane": 2.9, "along c": 34}, "hole_density_of_states_mass_mₑ": 11, "effective_density_of_valence_states_at_300_K_per_cm3": 9.5e+20, "valence_top_at": "near k = (0, 0, 0.5)", "distance_to_the_next_valence_band_eV": 0.0}, "structure": {"cell": {"a": 6.539, "c": 16.133}, "sites": [["Ag", "6c", 0, 0, 0.2823], ["Pt", "3a", 0, 0, 0], ["Cl", "18f", 0.0448, 0.3124, 0.0826]], "relaxed_in": "r²SCAN+rVV10", "starting_structure": "a calculated one, made by putting other elements into a structure from the Materials Project or the Crystallography Open Database and relaxing it with the learned potential PET-OMat"}, "ground_state": {"method": "r²SCAN+rVV10", "program": "dft", "energy_above_hull_meV_per_atom": 0, "magnetic_order": "none"}, "notes_on_the_results": {"notes": ["Two bands meet at the valence top, to within 5 meV."], "on_the_method": {"known_error": "We have no test on bands as narrow as its holes', whose masses depend strongly on the functional, and whose real carriers often hop as small polarons."}}, "run_times": {"this_property": ["r²SCAN+rVV10 single point with band energies, 2 runs (9 atoms, 4×4×4 k-mesh): 10 s (bands at 1 k-point) and 17 s (bands at 56 k-points) on 4 vCPUs (Intel Xeon).", "r²SCAN+rVV10 single point with band energies, 4 runs (9 atoms, 4×4×4 k-mesh): from 7 s (bands at 300 k-points) to 16 s (bands at 320 k-points) on 16 vCPUs (Intel Xeon), summing to 48 s.", "BoltzTraP2, band interpolation and Boltzmann transport (9 atoms, 7 bands, 525 irreducible k-points): 9 s on 4 vCPUs (AMD EPYC).", "Together these used 15 vCPU-minutes."]}}